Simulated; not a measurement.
{"fragment": "CH3CCHCCH2", "formula": "C5H6", "covered_by": "Al*, 8 in the cell, or 7.4 a nm²", "face": "RuAl(100)", "about": "Part of a network of reactions for the thermal atomic layer deposition of RuAl on itself. The slab was cut from the crystal at rev-vdW-DF2's lattice (a = 2.993 Å), and is 8.8 Å thick, with its lowest 57% of atoms held and Al outermost. In rev-vdW-DF2 it had the lowest surface energy of 8 endings of 5 low-index faces that aren't polar, each in its smallest cell, at chemical potentials midway between those of the film's equilibria with its two neighbouring solids. In rev-vdW-DF2's tests of this slab with Cl, CO and an adatom, a finer k-mesh than the energies' moved an energy of adsorption by up to 0.02 eV (0.9%), a wider cell (where the site was the same) by 0.02 eV (0.9%), and more held layers by 0.02 eV (1.2%), where the percentages are of those energies' mean size.", "method": "Plane-wave PAW DFT in our DFT code. rev-vdW-DF2 made the structures and vibrations, from starts that learned potentials proposed, and r²SCAN+rVV10, optB88-vdW and RPBE are single points on those structures. optB88-vdW is close kin to rev-vdW-DF2, so their agreement shows little. RPBE has no dispersion, so it binds large fragments too weakly, to the slab and to each other. A star marks what is adsorbed. Energies are electronic, with no zero-point energy unless they say so. PET-MAD ran with D3 dispersion. The slab is Al48Ru36, with its lowest 48 atoms held, in a cell of 1.07 nm² by 27.5 Å, with a dipole correction. Its k-mesh is 2×2 shifted for structures and 3×3 for energies, which are extrapolated from a Gaussian smearing of 0.2 eV. Each energy had a search for lower electronic states. rev-vdW-DF2's also tested for a magnet, and the other methods have spin only where it found one. In a bond or a structure the slab's atoms are marked (s) and the layer's (l), and z is from the slab's highest atom under the layer alone. Atoms count as bonded within 1.22 times the sum of their covalent radii plus 0.1 Å, and hollows of different stacking aren't told apart. Wavenumbers are with the slab held still, so by the reduced mass the stretch of a bond to one of its atoms is too low, by up to about half where that atom is much the lighter. The layer is held still too, so the stretch of a heavy atom's bond to one of its light atoms can be several times too low. The layer serves as the surface. Its atoms stay near their places in the lowest arrangement found in which all touch the slab, and none of the slab's moves by over about 1.8 Å. Each energy is taken against that layer alone. Whatever the equation names is added to the whole layer. Whether such a layer would form, or last at a process's temperature, isn't tested here.", "the_layer_alone_in_rev-vdW-DF2": {"copies_by_their_bonds": {"Al to 4 Al": 4, "Al to 4 Al and 1 Ru": 4}, "contacts_of_bonding_length_between_copies": {"Al–Al": 12}}, "known_errors": ["Against 9 binding energies of H, O and small molecules on Ru, Rh and Ir, derived from measurements, the mean absolute error was 0.33 eV (29% of the mean size) in rev-vdW-DF2, 0.49 (43%) in r²SCAN+rVV10, 0.33 (29%) in optB88-vdW and 0.29 (25%) in RPBE. In rev-vdW-DF2, all of them were too strong. RPBE's error is mostly that of NH₃ and two alkanes, which it binds too weakly or not at all. In rev-vdW-DF2, 7 differences between them of over 0.2 eV (0.61 on average) were 25% off, and 100% had the right sign. So rev-vdW-DF2 missed our pass mark (0.2 eV and 25%, with differences under 50% off and 85% right in sign). Trends between faces are barely tested. No measured case had a halogen, a precursor or a large ligand, or was on Mo or a compound.", "That check is of clean faces. Among spectators only two values were checked, water's binding among O on Ru and CO's barrier to burning among O on Rh (with 0.44 of a layer, against the measured 0.5), and the mean absolute error was 0.18 eV (20% of the mean size) in rev-vdW-DF2, 0.33 (37%) in r²SCAN+rVV10, 0.18 (21%) in optB88-vdW and 0.27 (30%) in RPBE. These are too few for a pass.", "A lower arrangement may exist. A fragment that is no step's reactant has seldom had such a start.", "Of 161 random states and tops on covered faces, a search twice as long from another seed found one lower by over 0.1 eV for 29 (18%), by 1.12 eV at most, and only a higher one for 25. It found one for 1 of the 2 that had none.", "In 14 random cases with no spin in the narrower cells, VASP's r²SCAN+rVV10 gave the saddles' heights over their two ends within 0.008 eV of this program's on average (1.0% of their mean size), and 0.04 eV at worst."], "search": "The learned potential PET-MAD relaxed 112 starts, and then 96 changes to the lowest. Another learned potential relaxed the lowest again, with more starts. DFT relaxed 5 of the proposed structures.", "reaction": "5 CH4(g) → CH3CCHCCH2* + 7 H2(g)", "its_energy_eV": {"covered": {"rev-vdW-DF2": 4.71, "r²SCAN+rVV10": 5.44, "optB88-vdW": 4.51, "RPBE": 6.36, "range": "1.85 eV, 35% of their mean size (0.93 eV without RPBE)", "signs": "agree"}, "clean": {"rev-vdW-DF2": 5.1, "r²SCAN+rVV10": 5.97, "optB88-vdW": 4.87, "RPBE": 6.23}}, "rise_from_the_clean_face_eV": {"rev-vdW-DF2": -0.39, "r²SCAN+rVV10": -0.53, "optB88-vdW": -0.36, "RPBE": 0.13, "range": "0.66 eV, 187% of their mean size (0.17 eV without RPBE)", "signs": "differ, but only by RPBE's"}, "in_rev-vdW-DF2": {"bonded": "C to 1 Al (×2); C to 2 Al", "bonded_on_the_clean_face": "C to 1 Al (×2)", "bonds_to_the_slab_Å": {"C1–Al(l)": [1.99], "C4–Al(s)": [2.07], "C4–Al(l)": [2.07], "C7–Al(s)": [2.02]}, "own_bonds_Å": {"C1–C4": 1.55, "C4–C5": 1.48, "C5–C7": 1.37, "C7–C8": 1.51}, "bader_charge_e": -2.59, "bader_charges_e": {"C1": -0.65, "C4": -1.14, "C5": -0.06, "C7": -0.67, "C8": 0.0}, "work_function_eV": {"the_layer_alone": 4.17, "with_it": 4.17}, "structure_Å": "C1 0.00 0.00 3.07; H2 -0.97 -0.13 3.59; H3 0.79 0.00 3.85; C4 -0.03 1.25 2.16; C5 -0.98 2.24 2.71; H6 -0.86 2.41 3.80; C7 -2.07 2.85 2.14; C8 -2.93 3.71 3.03; H9 -2.54 3.77 4.06; H10 -3.96 3.32 3.08; H11 -3.02 4.74 2.65; Al(l) 0.24 -1.55 1.84; Al(s) -0.28 1.04 0.12; Al(l) 1.94 1.65 1.68; Al(s) -2.62 2.68 0.20"}, "run_times": ["a search for a fragment's layers with the learned potential PET-MAD (108 atoms): 731 s on 16 vCPUs (AMD EPYC).", "anneals by molecular dynamics, and relaxations with a learned potential, and not DFT (92 atoms): 118 s on one shared H100.", "relaxations with a learned potential, and not DFT, 2 runs (92 to 103 atoms): 1 to 34 s each on one shared H100.", "rev-vdW-DF2 relaxation of a slab in our DFT code, 10 runs (92 to 103 atoms): 37 to 341 s each on 16 vCPUs (AMD EPYC, Intel Xeon).", "rev-vdW-DF2 single point on a slab in our DFT code, with a search for lower electronic states, 4 runs (92 to 103 atoms): 19 to 240 s each on 16 vCPUs (AMD EPYC).", "a search for a fragment's poses with the learned potential PET-MAD (103 atoms): 616 s on 16 vCPUs (Intel Xeon).", "r²SCAN+rVV10 single point on a slab in our DFT code, with a search for lower electronic states, 2 runs (92 to 103 atoms): 150 to 193 s each on 16 vCPUs (AMD EPYC, Intel Xeon).", "optB88-vdW single point on a slab in our DFT code, with a search for lower electronic states, 2 runs (92 to 103 atoms): 40 to 86 s each on 16 vCPUs (AMD EPYC, Intel Xeon).", "RPBE single point on a slab in our DFT code, with a search for lower electronic states, 2 runs (92 to 103 atoms): 49 to 134 s each on 16 vCPUs (Intel Xeon).", "rev-vdW-DF2 force constants of an adsorbate by finite differences in our DFT code, 2 runs (103 atoms): 523 to 798 s each on 16 vCPUs (AMD EPYC, Intel Xeon)."]}